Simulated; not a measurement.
{"guest": "O", "face": "NiSi(111)", "about": "O on the face and between the atoms under it. That bears on whether it gathers at the face of a growing film of NiSi, or is buried in it. The face was cut from the crystal with a = 5.16, b = 3.36, c = 5.60 Å, with Ni and Si outermost.", "coverage": "4 O atoms in the cell, or 5.2 on each nm². One goes under the face while the others stay on their sites.", "method": "Plane-wave PAW DFT in VASP 6.6.1, with its usual datasets at 450 eV. rev-vdW-DF2 made the structures, from the proposals of the learned potential PET-MAD. RPBE, BEEF-vdW and r²SCAN+rVV10 are single points on those, with all lengths scaled to each one's own lattice. The face is an ideal one, in a small cell with no other defect, and energies are electronic unless they say otherwise. The slab is Ni36Si40, 10.7 Å thick with its lowest 26 atoms held, in a cell of 0.77 nm² by 24.3 Å. Its k-mesh is 2×3 shifted for structures and 4×5 shifted for energies, which are extrapolated from a Gaussian smearing of 0.2 eV, and have a dipole correction. The slab's runs have no spin, and each state was tested for a magnet from one start in rev-vdW-DF2. As the clean slab relaxed, an atom moved by 0.33 Å from the ideal cut. Against rev-vdW-DF2's, lengths are +1.0% in RPBE, +0.5% in BEEF-vdW, -0.8% in r²SCAN+rVV10. A depth is measured from the surface that a ball of radius 4 Å traces as it rolls over the film's nuclei. An atom is on the face where that is negative, shallow down to 2.15 Å, and deep from there to 4.3 Å.", "search": "PET-MAD relaxed 64 layers on the lone atom's sites, and DFT 3 of them. The layer is the lowest whose atoms all stay apart and on the face. The atom that goes under is PET-MAD's most weakly bound, among those whose removal moves no other by over 0.9 Å, if there are any. PET-MAD relaxed 480 starts of that atom, on the face and under it, and found 117 minima that leave the other atoms on their sites. DFT relaxed the lowest few of each zone. A zone's state is the lowest that ended there. Any structure in which whole planes of the film had slid was set aside, even if lower, since these values are for the unfaulted film. PET-MAD then tried 96 bands between near minima, and 48 pushes of the atom. A top is the highest saddle that DFT converged on the lowest route that was found between two states, and was followed down on both sides. A route may begin at any site on the face whose depth is less than −0.8 Å, since moves along the face are taken to be easier. A lower state or route may exist, and a hop this near the face needn't have the bulk's barrier. Last, as a test, each buried state with a film atom over 0.6 Å off its clean site was shaken at random, by about 0.08 Å an atom, and relaxed again. One such shake can miss an unstable state.", "known_errors": ["Our check against measurements, mostly quoted ones, had only lone atoms in pure metals, with no halogen and only two on a lattice site. It added the interstitials' zero-point energies. For the deepest H's energy against the enthalpy of solution in the bulk, in 14 cases (H), rev-vdW-DF2 was off by a mean 0.11 eV (24% of their mean size), and by 21% in the changes between them, which met our mark. The first figure is 42% in RPBE, 52% in BEEF-vdW and 23% in r²SCAN+rVV10. For the face's state against the deepest, beside the enthalpy of segregation, in 15 cases (C, S, Si and H), rev-vdW-DF2 was off by a mean 0.29 eV (23% of their mean size), and by 56% in the changes between them, which missed our mark. The first figure is 25% in RPBE, 25% in BEEF-vdW and 30% in r²SCAN+rVV10. Those on a lattice site were off by 0.70 eV (50%) and 0.75 eV (79%), against measurements that we had marked beforehand as weak.", "For the barriers against measured ones, most of which are of diffusion in the bulk and were set beside the inner hop's, in 15 cases (C, H, N and O), rev-vdW-DF2 was off by a mean 0.24 eV (18% of their mean size), and by 34% in the changes between them, which missed our mark. The first figure is 17% in RPBE, 19% in BEEF-vdW and 19% in r²SCAN+rVV10.", "In random samples, the differences between a case's states and tops moved by a mean 0.01 eV (1% of their mean size) and at most 0.10 eV, in 174 cases, with two more k-points each way in rev-vdW-DF2. Lone atoms' formation energies then moved by a mean 0.01 eV (1% of their mean size) and at most 0.14 eV, in 171 cases. The Bader charges' grid wasn't tested.", "Our DFT code, a second code with its own datasets, differed on the energies between states and tops by a mean 0.02 eV (1% of their mean size) and at most 0.14 eV, in 122 cases, and in r²SCAN+rVV10 by a mean 0.02 eV (1% of their mean size) and at most 0.15 eV, in 122 cases. It didn't repeat the formation energies.", "On lattice sites, a larger slab moved those differences in rev-vdW-DF2 by a mean 0.11 eV (13% of their mean size) and at most 0.53 eV, in 18 cases, and the formation energies by a mean 0.09 eV (5% of their mean size) and at most 0.59 eV, in 20 cases.", "Between the atoms, a larger slab moved those differences in rev-vdW-DF2 by a mean 0.08 eV (4% of their mean size) and at most 0.37 eV, in 9 cases, and the formation energies by a mean 0.05 eV (4% of their mean size) and at most 0.20 eV, in 9 cases.", "With three times the starts, on the same potential, 1 of 119 states and 1 of 15 tops were new or over 0.05 eV lower."], "states": {"on the face": {"mean_formation_energy_eV": {"from": "H2O less H2, in the gas", "rev-vdW-DF2": -1.09, "RPBE": -0.79, "BEEF-vdW": -1.05, "r²SCAN+rVV10": -1.24, "range": "0.45 eV, 43% of their mean size", "signs": "agree"}, "in_rev-vdW-DF2": {"depth_Å": -0.96, "height_over_the_clean_face's_outermost_atoms_Å": 0.67, "nearest_neighbours_Å": {"Si": [1.63], "Ni": [1.9]}, "nearest_other_guest_Å": 2.63, "bader_charge_e": -1.32, "largest_move_of_a_film_atom_Å": 1.21, "strain_energy_of_the_film_without_its_guests_on_the_structures_mesh_eV": 1.68, "wavenumbers_cm-1": "271 370 761", "it_and_its_neighbours_Å": "O 0.00 0.00 0.67; Si -0.97 -1.30 0.58; Ni 1.62 0.23 -0.29; O 2.97 3.06 0.78; O -2.47 -0.80 1.10; O -0.59 -2.73 1.37"}}, "shallow": {"energy_over_that_on_the_face_eV": {"rev-vdW-DF2": 1.52, "RPBE": 1.78, "BEEF-vdW": 1.68, "r²SCAN+rVV10": 1.75, "range": "0.26 eV, 15% of their mean size", "signs": "agree"}, "in_rev-vdW-DF2": {"depth_Å": 0.69, "height_over_the_clean_face's_outermost_atoms_Å": -0.6, "nearest_neighbours_Å": {"Si": [1.77, 1.79], "Ni": [1.95, 2.0]}, "nearest_other_guest_Å": 2.32, "bader_charge_e": -1.48, "largest_move_of_a_film_atom_Å": 1.41, "strain_energy_of_the_film_without_its_guests_on_the_structures_mesh_eV": 2.38, "wavenumbers_cm-1": "452 483 631", "it_and_its_neighbours_Å": "O 0.00 0.00 -0.60; Si -0.64 -1.22 0.51; Si 0.18 1.23 0.68; Ni -1.36 0.32 -1.97; Ni 1.47 -1.10 -1.38; O 3.80 -2.08 0.84; O -1.38 1.90 0.69; O -0.06 -0.16 1.71"}}, "deep": {"energy_over_that_on_the_face_eV": {"rev-vdW-DF2": 2.34, "RPBE": 2.64, "BEEF-vdW": 2.57, "r²SCAN+rVV10": 2.75, "range": "0.41 eV, 16% of their mean size", "signs": "agree"}, "in_rev-vdW-DF2": {"depth_Å": 2.84, "height_over_the_clean_face's_outermost_atoms_Å": -3.23, "nearest_neighbours_Å": {"Si": [1.77, 1.82, 1.89], "Ni": [2.04]}, "nearest_other_guest_Å": 4.72, "bader_charge_e": -1.64, "largest_move_of_a_film_atom_Å": 1.07, "strain_energy_of_the_film_without_its_guests_on_the_structures_mesh_eV": 2.48, "wavenumbers_cm-1": "360 417 539", "it_and_its_neighbours_Å": "O 0.00 0.00 -3.23; Si 0.14 -1.76 -3.16; Si -0.41 0.52 -4.92; Si 1.63 0.67 -2.54; Ni -1.03 0.87 -1.69; O 2.88 3.78 0.81; O -2.33 0.16 1.01; O -0.46 -1.57 1.19"}}}, "barriers": {"rates": "By transition-state theory for one atom, at kT/h over the highest in free energy of the top and the two states, with no tunnelling or count of equivalent paths. Only that atom vibrates, harmonically and as in rev-vdW-DF2, with modes under 50 cm⁻¹ raised to that. At a top it has the two modes across its own motion.", "°C": [200, 300, 400], "from the face to the shallow state": {"route": "PET-MAD's route has 3 saddles, of which DFT tried the highest 3.", "inward": {"barrier_eV": {"rev-vdW-DF2": 2.18, "RPBE": 2.28, "BEEF-vdW": 2.13, "r²SCAN+rVV10": 2.6, "range": "0.47 eV, 20% of their mean size"}, "rev-vdW-DF2_zero_point_change_to_the_top_eV": -0.03, "rev-vdW-DF2_prefactor_at_300_°C_per_s": "8.1e+12", "log10_rate_constant_per_s": {"rev-vdW-DF2": [-9.9, -5.9, -3.1], "RPBE": [-11.0, -6.8, -3.8], "BEEF-vdW": [-9.5, -5.5, -2.7], "r²SCAN+rVV10": [-14.5, -9.7, -6.3], "range": [5.0, 4.2, 3.6]}}, "outward": {"barrier_eV": {"rev-vdW-DF2": 0.65, "RPBE": 0.49, "BEEF-vdW": 0.45, "r²SCAN+rVV10": 0.85, "range": "0.40 eV, 66% of their mean size"}, "rev-vdW-DF2_zero_point_change_to_the_top_eV": -0.04, "rev-vdW-DF2_prefactor_at_300_°C_per_s": "1.2e+13", "log10_rate_constant_per_s": {"rev-vdW-DF2": [6.5, 7.7, 8.6], "RPBE": [8.3, 9.1, 9.8], "BEEF-vdW": [8.7, 9.5, 10.1], "r²SCAN+rVV10": [4.4, 6.0, 7.1], "range": [4.3, 3.5, 3.0]}}, "top_in_rev-vdW-DF2": {"depth_Å": 0.34, "height_over_the_clean_face's_outermost_atoms_Å": -0.02, "nearest_neighbours_Å": {"Si": [1.77, 1.81], "Ni": [2.04]}, "nearest_other_guest_Å": 2.37, "bader_charge_e": -1.51, "largest_move_of_a_film_atom_Å": 2.46, "strain_energy_of_the_film_without_its_guests_on_the_structures_mesh_eV": 3.32, "wavenumbers_cm-1": "267 575", "it_and_its_neighbours_Å": "O 0.00 0.00 -0.02; Si 0.93 -0.44 1.41; Si -0.16 1.71 0.56; Ni -1.17 -0.10 -1.70; O 3.80 -2.30 0.86; O -1.81 1.59 0.91; O 0.68 1.15 1.94"}, "minima_on_its_two_sides_in_rev-vdW-DF2": {"outer": {"is": "with one of the film's atoms moved by over 1.5 Å", "depth_Å": -0.06, "eV_against_the_top_on_the_structures_mesh": -0.21}, "inner": {"is": "shallow", "depth_Å": 0.64, "eV_against_the_top_on_the_structures_mesh": -0.55}}}, "from the shallow state to the deep state": {"route": "PET-MAD's route has 4 saddles, of which DFT tried the highest 3. DFT tried the tops of 2 routes.", "inward": {"barrier_eV": {"rev-vdW-DF2": 1.83, "RPBE": 1.8, "BEEF-vdW": 1.83, "r²SCAN+rVV10": 2.05, "range": "0.25 eV, 13% of their mean size"}, "rev-vdW-DF2_zero_point_change_to_the_top_eV": -0.04, "rev-vdW-DF2_prefactor_at_300_°C_per_s": "1.3e+13", "log10_rate_constant_per_s": {"rev-vdW-DF2": [-6.0, -2.6, -0.2], "RPBE": [-5.7, -2.3, 0.0], "BEEF-vdW": [-6.0, -2.6, -0.2], "r²SCAN+rVV10": [-8.3, -4.5, -1.9], "range": [2.6, 2.2, 1.9]}}, "outward": {"barrier_eV": {"rev-vdW-DF2": 1.02, "RPBE": 0.94, "BEEF-vdW": 0.95, "r²SCAN+rVV10": 1.05, "range": "0.11 eV, 11% of their mean size"}, "rev-vdW-DF2_zero_point_change_to_the_top_eV": -0.03, "rev-vdW-DF2_prefactor_at_300_°C_per_s": "9.6e+12", "log10_rate_constant_per_s": {"rev-vdW-DF2": [2.4, 4.3, 5.6], "RPBE": [3.2, 5.0, 6.2], "BEEF-vdW": [3.2, 4.9, 6.1], "r²SCAN+rVV10": [2.0, 4.0, 5.3], "range": [1.2, 1.0, 0.9]}}, "top_in_rev-vdW-DF2": {"depth_Å": 2.01, "height_over_the_clean_face's_outermost_atoms_Å": -2.29, "nearest_neighbours_Å": {"Si": [1.67], "Ni": [1.87, 1.9]}, "nearest_other_guest_Å": 3.7, "bader_charge_e": -1.33, "largest_move_of_a_film_atom_Å": 1.05, "strain_energy_of_the_film_without_its_guests_on_the_structures_mesh_eV": 2.86, "wavenumbers_cm-1": "240 620", "it_and_its_neighbours_Å": "O 0.00 0.00 -2.29; Si 0.56 -1.14 -3.37; Ni -1.57 -0.72 -1.56; Ni -0.50 1.79 -2.69; O 3.51 -3.09 0.90; O -1.98 0.97 0.98; O -0.32 -1.05 1.25"}, "minima_on_its_two_sides_in_rev-vdW-DF2": {"outer": {"is": "shallow", "depth_Å": 0.84, "eV_against_the_top_on_the_structures_mesh": -1.74}, "inner": {"is": "shallow", "depth_Å": 2.11, "eV_against_the_top_on_the_structures_mesh": -0.08}}}}, "doubts": ["Some of these results are doubtful; see the notes after them."], "notes_on_the_results": {"doubts": ["The layer has rebuilt the face, with one of the film's atoms 1.2 Å off its clean site. The film's sites are counted from that form, and other such forms may be lower.", "The top before the shallow state is mainly a motion of other atoms than the one that goes in, so its prefactors are rough.", "The top before the deep state may be too high, as another route couldn't be settled in DFT. Its proposed saddle didn't converge."]}, "run_times": ["rev-vdW-DF2 single points on a crystal at several volumes in VASP (8 atoms): 1,259 s on 16 vCPUs (AMD EPYC).", "RPBE single points on a crystal at several volumes in VASP (8 atoms): 200 s on 16 vCPUs (AMD EPYC).", "BEEF-vdW single points on a crystal at several volumes in VASP (8 atoms): 592 s on 16 vCPUs (AMD EPYC).", "r²SCAN+rVV10 single points on a crystal at several volumes in VASP (8 atoms): 719 s on 16 vCPUs (AMD EPYC).", "a search with the learned potential PET-MAD, 9 runs (76 to 80 atoms): 24 to 6,448 s each on 16 vCPUs (AMD EPYC, Intel Xeon).", "rev-vdW-DF2 relaxation of a slab in VASP, with the learned potential PET-MAD choosing the steps, 21 runs (76 to 80 atoms): 400 to 2,903 s each on 16 vCPUs (AMD EPYC, Intel Xeon).", "rev-vdW-DF2 single point on a slab in VASP, with Bader's charges by critic2, 9 runs (76 to 80 atoms): 640 to 1,103 s each on 16 vCPUs (AMD EPYC, Intel Xeon).", "RPBE, BEEF-vdW and r²SCAN+rVV10 single points on a slab in VASP, 6 runs (76 to 80 atoms): 3,671 to 7,482 s each on 16 vCPUs (AMD EPYC).", "rev-vdW-DF2 test for spin in VASP (76 atoms): 4,757 s on 16 vCPUs (AMD EPYC).", "rev-vdW-DF2 test for spin, force constants of a guest, and single point without it in VASP, 5 runs (80 atoms): 1,225 to 2,880 s each on 16 vCPUs (AMD EPYC).", "rev-vdW-DF2 search for a saddle in VASP, with the learned potential PET-MAD choosing the steps, 7 runs (80 atoms): 994 to 4,449 s each on 16 vCPUs (AMD EPYC).", "rev-vdW-DF2 band between two minima in VASP, with the learned potential PET-MAD choosing the steps, 3 runs (80 atoms): 4,390 to 12,773 s each on 32 vCPUs (AMD EPYC, Intel Xeon).", "rev-vdW-DF2 relaxations from a saddle's two sides in VASP, with the learned potential PET-MAD choosing the steps (80 atoms): 3,351 s on 16 vCPUs (AMD EPYC).", "rev-vdW-DF2 relaxation of a molecule, and its single points in four functionals, in VASP, 2 runs (2 to 3 atoms): 132 to 209 s each on 16 vCPUs (AMD EPYC)."]}